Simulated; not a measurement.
{"formula": "Ag4Cu3F10", "space_group": "Immm", "property": "magnetic ground state among collinear orders", "method": {"name": "r²SCAN+U (U = 3 eV on Cu)", "program": "dft", "known_error": "It can choose the wrong order, or give one to a crystal that really has none, and on three antiferromagnets of divalent Cu in our tests, r²SCAN with a U made the strongest coupling 1.3 to 1.9 times the measured one. Its competing phases and elements may have used one too. Put on one zero, their energies agreed within 0.13 meV per atom in nine of ten, but about one magnetic run in fifty ended in another state."}, "notes": ["The moments are spins alone, and a site's is that within a sphere whose radius is about 0.4 of its atom's shortest bond.", "A label such as Cu1 counts that element's sites, in the structure's order.", "In our tests on five chlorides and bromides, the gap in r²SCAN with a U was up to 1.5 eV too narrow. We have tested no fluoride, whose gap may be several eV too narrow.", "Where Cu is beyond divalent, the gap and the moments can be false: r²SCAN with a U gave both to LaCuO₃, whose films are paramagnetic metals (Wang et al., arXiv:2504.07369, 2025).", "With a U, an order of the d orbitals can distort a crystal far more than it really does."], "caution": "Some of these results are doubtful; see the notes after them.", "structure": {"cell": {"a": 3.899, "b": 4.3, "c": 26.35}, "sites": [["Ag", "4i", 0, 0, 0.3009], ["Ag", "4i", 0, 0, 0.4313], ["Cu", "2a", 0, 0, 0], ["Cu", "4i", 0, 0, 0.1438], ["F", "2b", 0, 0.5, 0.5], ["F", "2d", 0.5, 0, 0.5], ["F", "4i", 0, 0, 0.0715], ["F", "4i", 0, 0, 0.215], ["F", "4j", 0.5, 0, 0.1419], ["F", "4j", 0.5, 0, 0.3629]], "relaxed_in": "r²SCAN+U (U = 3 eV on Cu)", "starting_structure": "a calculated one from the Alexandria database"}, "values": {"magnetic_order": "antiferromagnetic", "kind_of_order_is_decided_in_this_method": false, "net_moment_μB_per_formula_unit": 0.0, "site_moments_μB": {"Cu1": [0.8, -0.8], "Cu2": [0.79, -0.79], "F4": [0.05, -0.05]}, "list_of_orders_from_another_structure_or_filling": [{"order": "spins opposed in none of the Cu–Cu pairs at 3.79 Å, all at 4.10 Å and half at 6.31 Å", "energy_meV_per_magnetic_atom": -14.1}, {"order": "spins opposed in all of the Cu–Cu pairs at 3.79 Å, all at 4.10 Å and half at 6.31 Å", "energy_meV_per_magnetic_atom": -7.5}, {"order": "the ground state's order (spins opposed in all of the Cu–Cu pairs at 3.79 Å, half at 4.10 Å and half at 6.31 Å)", "energy_meV_per_magnetic_atom": -3.6}, {"order": "parallel spins", "energy_meV_per_magnetic_atom": 0}]}, "ground_state": {"method": "r²SCAN+U", "program": "dft", "energy_above_hull_meV_per_atom": 51}, "notes_on_the_results": {"notes": ["By their coarse meshes of k-points, the list's energies can be several meV off.", "The runs in the list of orders had another structure, spin state or filling of the orbitals than the ground state, so their energies don't measure the coupling of its spins.", "The crystal's relaxation began in space group I4/mmm with 17 atoms in the primitive cell, and didn't keep that symmetry.", "Spins are opposed in all of the Cu1–Cu2 pairs at 3.79 Å and in all of the Cu1–Cu1 pairs at 3.90 Å. The pairs that F bridges at over 140° are Cu–F–Cu at 3.79 Å (180°) and 3.90 Å (177 to 180°), all opposed; and Cu–F–Cu at 4.30 Å (171 to 180°), all parallel.", "This is the lowest state found from 31 collinear starts. The list's distances and energies, per Cu, are from rougher runs with fewer k-points, on one structure from earlier in the search, far from the final one. With the two compared states relaxed and with the full k-points, this state lies 41 meV per Cu below parallel spins. The order that is lowest in the list ends 66 meV per Cu above this one. It seems to lack the change of structure that this one has. So that difference may be no coupling of the spins, and the pattern of the opposed spins is in doubt. The list leaves out further states, from +0.1 up. In the list, the state at 0 is a metal.", "This order ends lower than in the list, after a relaxation that strains the crystal by up to 5.1% and shifts atoms by up to 0.06 Å.", "This order drops a symmetry axis through the Cu ions, whose partly filled d level can then take a filling of its orbitals that parallel spins may have missed. So its difference from parallel spins may not be a coupling of the spins, and the order is in doubt.", "Parallel spins gain 42 meV per Cu by a distortion that changes the crystal's symmetry, to which an opposed order led, and the comparison allows for that.", "The electrons with a U may settle in several states, and this is the lowest that a search found in this cell. The orbitals with a U have less symmetry than the starting structure, and the atoms were free to follow."]}}